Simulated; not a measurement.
{"material": "amorphous As₄₇Se₅₃", "family": "infrared chalcogenide glasses", "design": {"base": "Se", "second": "As", "second_percent": 47, "third": null, "third_percent": 0, "fourth": null, "fourth_percent": 0}, "nominal_atomic_percent": {"As": 47.0, "Se": 53.0}, "method": "One cell of this glass, which learned potentials quenched from the melt and DFT then relaxed. One cell's values scatter about the glass's. The melts were cooled under a load, which was chosen to bring six trial glasses near their measured densities. So fast a quench leaves more disorder than a real glass has, and the composition may really crystallise or unmix. VASP then calculated the cells in r²SCAN+rVV10 at one k-point, without spin. A learned potential proposes how the ions follow a strain or a field, and directions in which it slides are pinned. That can leave one cell's modulus a fifth too high. The moduli are Voigt's averages, an upper bound. Neighbours are counted within 0.4 Å of the sum of their covalent radii but not across four-membered rings, and their means are over the atoms. The mean bond length averages each kind of bond's median. The formation energy is from the elements' crystals and molecules, with no correction. The electrons' responses are plain r²SCAN's. The spectrum is of independent electrons on a finer mesh, with the empty bands raised by HSE06's shift. Tauc's line is fitted where α is 100,000 to 400,000 per cm. The index is at 1550 nm, from that spectrum alone. The index leaves out the defects' absorption, below the Tauc gap or under 0.25 eV in r²SCAN. A nearly gapless cell's index can be a fifth from the others'.", "check_against_measurements": {"summary": "Against measurements on chalcogenide films and glasses, this method's mean error, and its root-mean-square error in a change, were: density 3% low and 4% (32 cases, and 1 with no value); Young's modulus 14% low and 20% (32 cases); index 7% high and 11% (18 cases); dielectric constant κ 4% high and 24% (8 cases, and 2 with no value); Tauc gap 22% low and 29% (27 cases). Over amorphous materials of all sorts, they were 1% high and 2% for 50 bond lengths, and 1% high and 13% for 53 coordination numbers. Between like materials the Tauc gap did no better than predicting no change. There were too few cases to judge dielectric constant κ. No formation energy or thermal conductivity was compared.", "properties": {"density": {"bar": "met", "least_change_taken_as_resolved": "10%"}, "Young's modulus": {"bar": "missed, with an error in a change of 20%, against a bar of 13% and 44% for predicting no change", "least_change_taken_as_resolved": "22%"}, "refractive index": {"bar": "missed, with an error in a change of 11%, against a bar of 3.5% and 22% for predicting no change", "least_change_taken_as_resolved": "13%"}, "mean bond length": {"bar": "missed, with an error in a change of 2.7% among films, against a bar of 2% and 22% for predicting no change", "least_change_taken_as_resolved": "4%"}, "mean coordination number": {"bar": "missed, with an error in a change of 13% (15% among films), against a bar of 10% and 69% for predicting no change", "least_change_taken_as_resolved": "17%"}}, "failed": {"Tauc gap, between like materials": "an error in a change of 29%, against a bar of 9% and 24% for predicting no change"}}, "atoms_in_the_cell": {"As": 48, "Se": 54}, "density_g_per_cm3": 4.412, "youngs_modulus_gpa": 17.989, "mean_coordination": 2.471, "mean_bond_length_angstrom": 2.437, "formation_energy_ev_per_atom": -0.021, "static_dielectric_constant": 11.426, "refractive_index": 2.896, "tauc_gap_ev": 1.555, "bulk_modulus_gpa": 13.138, "shear_modulus_gpa": 7.072, "electronic_dielectric_constant": 7.931, "hse06_gap_between_levels_at_gamma_ev": 1.633, "failures": [], "structure_from_the_learned_potential": {"cubic_cell_side_angstrom": 14.306, "positions_angstrom": {"As": [[7.714, 12.668, 1.589], [12.24, 2.169, 11.243], [6.392, 5.694, 6.846], [6.942, 6.914, 10.24], [14.187, 14.239, 13.565], [5.274, 12.061, 7.077], [14.28, 6.013, 10.614], [12.592, 2.509, 7.627], [12.953, 1.863, 0.161], [8.869, 12.052, 6.164], [11.598, 6.564, 1.475], [6.02, 3.684, 11.066], [4.374, 6.941, 4.429], [5.608, 2.166, 1.396], [9.535, 9.194, 11.642], [2.752, 12.639, 9.41], [2.362, 3.916, 11.028], [7.103, 9.223, 14.278], [2.003, 8.68, 13.794], [5.466, 0.514, 9.019], [1.142, 7.111, 6.625], [12.248, 9.334, 5.92], [12.1, 5.334, 12.858], [0.551, 13.902, 6.929], [5.697, 5.542, 14.157], [11.408, 0.321, 8.046], [2.28, 2.626, 2.988], [10.872, 12.855, 14.101], [9.719, 11.559, 10.837], [10.021, 2.429, 5.34], [9.068, 9.217, 8.216], [1.479, 10.611, 1.056], [5.388, 13.068, 0.882], [5.491, 10.397, 5.185], [12.248, 9.393, 3.404], [0.95, 7.429, 2.37], [4.773, 10.793, 1.746], [11.084, 4.302, 2.333], [7.868, 3.008, 4.18], [9.874, 6.255, 6.22], [12.063, 11.87, 5.728], [3.442, 5.838, 9.682], [0.974, 0.483, 2.937], [12.233, 6.358, 5.327], [3.557, 1.886, 6.672], [2.226, 11.833, 12.559], [1.876, 0.275, 0.613], [13.089, 12.75, 0.931]], "Se": [[5.936, 1.539, 6.854], [10.459, 0.976, 10.154], [2.035, 2.685, 0.589], [1.711, 7.525, 9.868], [12.613, 4.27, 4.192], [5.415, 4.459, 2.018], [7.839, 1.623, 2.197], [7.193, 10.284, 2.239], [13.091, 1.365, 2.545], [1.447, 6.112, 4.299], [6.835, 6.858, 4.808], [7.032, 12.543, 13.55], [13.971, 2.14, 9.567], [12.793, 7.442, 11.828], [4.135, 3.212, 12.483], [0.311, 9.333, 6.406], [10.907, 10.787, 8.874], [2.779, 13.946, 6.034], [4.799, 6.808, 11.391], [11.062, 4.273, 10.963], [1.016, 11.384, 10.526], [3.077, 7.26, 1.114], [14.206, 1.748, 6.019], [4.093, 11.817, 3.777], [9.315, 0.695, 6.872], [3.817, 8.727, 5.938], [9.529, 4.026, 7.086], [6.893, 1.45, 10.702], [4.076, 10.758, 8.739], [7.444, 11.958, 8.144], [7.274, 12.728, 4.612], [0.002, 12.435, 5.095], [10.745, 0.945, 14.063], [10.315, 7.983, 2.95], [8.992, 4.961, 3.328], [1.126, 5.236, 12.595], [3.753, 13.372, 11.53], [4.146, 5.179, 6.061], [13.587, 10.564, 0.065], [4.335, 1.366, 3.308], [7.168, 9.134, 11.158], [11.769, 12.04, 11.99], [3.766, 9.966, 12.745], [11.134, 11.53, 3.505], [13.537, 5.761, 7.244], [6.123, 7.747, 8.132], [9.439, 9.672, 14.007], [8.971, 9.567, 5.846], [7.16, 7.075, 1.105], [7.412, 4.196, 12.978], [10.338, 7.127, 8.426], [1.369, 9.62, 3.218], [3.377, 1.778, 9.096], [10.096, 6.099, 13.934]]}}, "structure_relaxed_by_dft": {"cubic_cell_side_angstrom": 14.356, "positions_angstrom": {"As": [[7.746, 12.722, 1.611], [12.288, 2.193, 11.141], [6.427, 5.764, 6.902], [6.96, 7.005, 10.37], [0.015, 0.111, 13.517], [5.267, 11.989, 7.133], [14.222, 6.081, 10.603], [12.686, 2.532, 7.437], [13.09, 1.963, 0.155], [8.89, 11.899, 6.279], [11.487, 6.623, 1.471], [6.001, 3.691, 11.151], [4.311, 6.927, 4.495], [5.621, 2.195, 1.371], [9.611, 9.298, 11.729], [2.8, 12.633, 9.462], [2.362, 4.006, 10.925], [7.182, 9.283, 0.013], [1.887, 8.602, 13.891], [5.599, 0.505, 9.088], [1.089, 7.136, 6.686], [12.243, 9.36, 5.915], [12.049, 5.392, 12.963], [0.666, 13.996, 6.828], [5.711, 5.545, 14.302], [11.57, 0.339, 7.957], [2.345, 2.64, 3.101], [11.047, 12.992, 14.018], [9.78, 11.623, 10.822], [10.106, 2.402, 5.225], [8.964, 9.144, 8.264], [1.522, 10.551, 1.103], [5.402, 13.08, 0.942], [5.496, 10.35, 5.236], [12.213, 9.377, 3.396], [0.872, 7.337, 2.47], [4.801, 10.759, 1.808], [11.139, 4.328, 2.348], [7.902, 2.922, 4.147], [9.803, 6.157, 6.166], [12.196, 11.939, 5.743], [3.45, 6.063, 9.756], [1.055, 0.49, 2.892], [12.187, 6.448, 5.364], [3.572, 1.974, 6.897], [2.266, 11.901, 12.648], [1.994, 0.484, 0.559], [13.275, 12.894, 0.79]], "Se": [[5.972, 1.757, 7.012], [10.447, 1.294, 9.864], [2.091, 2.917, 0.719], [1.668, 7.643, 10.001], [12.767, 4.455, 4.123], [5.513, 4.464, 2.127], [7.883, 1.627, 2.1], [7.223, 10.332, 2.284], [13.209, 1.4, 2.524], [1.522, 6.06, 4.416], [6.807, 6.864, 4.844], [7.08, 12.617, 13.654], [14.01, 2.317, 9.44], [12.769, 7.484, 11.892], [4.038, 3.326, 12.505], [0.268, 9.342, 6.379], [10.899, 10.675, 8.886], [2.941, 14.083, 6.036], [4.833, 6.838, 11.552], [11.086, 4.301, 11.047], [1.001, 11.52, 10.629], [2.935, 7.144, 1.148], [0.046, 1.797, 5.911], [4.098, 11.809, 3.833], [9.543, 0.516, 6.621], [3.788, 8.708, 6.037], [9.61, 3.926, 7.05], [6.857, 1.418, 10.896], [3.946, 10.671, 8.695], [7.433, 11.874, 8.256], [7.287, 12.616, 4.726], [0.094, 12.485, 5.043], [10.893, 1.06, 14.038], [10.219, 8.009, 2.993], [9.052, 4.937, 3.389], [0.943, 5.081, 12.525], [4.002, 13.143, 11.547], [4.173, 5.167, 6.159], [13.771, 10.71, 14.251], [4.414, 1.326, 3.284], [7.239, 9.256, 11.25], [11.878, 12.254, 11.86], [3.654, 9.899, 12.828], [11.236, 11.593, 3.545], [13.491, 5.812, 7.249], [6.022, 7.777, 8.277], [9.532, 9.691, 14.134], [8.851, 9.468, 5.902], [7.127, 7.137, 1.189], [7.359, 4.131, 13.113], [10.186, 7.015, 8.401], [1.281, 9.594, 3.244], [3.469, 1.674, 9.314], [9.992, 6.098, 13.989]]}}, "run_times": ["melt and quench on a learned NEP in LAMMPS, and an anneal on PET-MAD-S 1.6, 6 runs (98 to 102 atoms): 699 to 1,343 s each on 4 vCPUs (AMD EPYC, Intel Xeon).", "r²SCAN+rVV10 relaxation in VASP, 6 runs (98 to 102 atoms): 625 to 914 s each on 16 vCPUs (AMD EPYC, Intel Xeon).", "r²SCAN response to a field in VASP, 4 runs (98 to 102 atoms): 1,065 to 1,779 s each on 16 vCPUs (AMD EPYC, Intel Xeon).", "r²SCAN+rVV10 force constants in VASP, 4 runs (98 to 102 atoms): 441 to 704 s each on 16 vCPUs (AMD EPYC).", "r²SCAN+rVV10 elastic constants in VASP, 6 runs (98 to 102 atoms): 592 to 1,325 s each on 16 vCPUs (AMD EPYC, Intel Xeon).", "HSE06 levels in VASP, 4 runs (98 to 102 atoms): 174 to 189 s each on 16 vCPUs (AMD EPYC, Intel Xeon).", "r²SCAN optical spectrum in VASP, 4 runs (98 to 102 atoms): 357 to 457 s each on 16 vCPUs (Intel Xeon)."]}